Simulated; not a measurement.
{"formula": "Rb5KH6", "space_group": "C2/m", "property": "effective masses", "method": {"name": "r²SCAN+rVV10 without spin–orbit coupling or phonons, as the bare bands' conductivity masses, averaged over each edge's carriers at 300 K", "program": "The DFT code and BoltzTraP2 26.3.1", "known_error": "In our tests against HSE06 with spin–orbit coupling, r²SCAN's mean masses were 8% off for the electrons of 12 semiconductors and 13% off for the holes of nine, which were mostly too light."}, "notes": ["A carrier's mass is the harmonic mean over directions.", "The distance to the next band is the least at one k-point, among the states within 0.1 eV of the edge.", "Coordinates of k are in the reciprocal axes of the conventional cell.", "The remaining notes are on the crystal's structure and ground state.", "The gap in r²SCAN+rVV10 is typically 20 to 30% too narrow, by our tests."], "values": {"electron_mass_mₑ": 0.5, "electron_masses_by_direction_mₑ": {"at 10° from the normal to the ab plane": 0.47, "at 10° from a": 0.5, "along b": 0.52}, "electron_density_of_states_mass_mₑ": 1.1, "effective_density_of_conduction_states_at_300_K_per_cm3": 2.8e+19, "conduction_bottom_at": "Γ", "distance_to_the_next_conduction_band_eV": 0.71, "hole_mass_mₑ": 1.1, "hole_masses_by_direction_mₑ": {"along b": 1.2, "across that direction": 1.1}, "hole_density_of_states_mass_mₑ": 3.5, "effective_density_of_valence_states_at_300_K_per_cm3": 1.7e+20, "valence_top_at": "zone-boundary point k = (0, 1, 0)", "distance_to_the_next_valence_band_eV": 0.04}, "structure": {"cell": {"a": 7.22, "b": 12.505, "c": 7.216, "beta": 109.48}, "sites": [["Rb", "2a", 0, 0, 0], ["Rb", "4g", 0, 0.3335, 0], ["Rb", "4h", 0, 0.1668, 0.5], ["K", "2d", 0, 0.5, 0.5], ["H", "4i", 0.2571, 0, 0.7442], ["H", "8j", 0.2444, 0.3377, 0.7461]], "relaxed_in": "r²SCAN+rVV10", "starting_structure": "a calculated one from the Alexandria database"}, "ground_state": {"method": "r²SCAN+rVV10", "program": "dft", "energy_above_hull_meV_per_atom": 3, "magnetic_order": "none"}, "notes_on_the_results": {"notes": ["The valence band comes within 0.02 eV of its top at Γ too."]}, "run_times": {"this_property": ["r²SCAN+rVV10 single point with band energies, 6 runs (12 atoms, 36 k-points): from 4 s (bands at 132 k-points) to 11 s (bands at 320 k-points) on 16 vCPUs (AMD EPYC), summing to 45 s.", "BoltzTraP2, band interpolation and Boltzmann transport (12 atoms, 7 bands, 709 irreducible k-points): 38 s on 4 vCPUs (AMD EPYC).", "Together these used 15 vCPU-minutes."]}}